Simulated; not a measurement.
{"material": "amorphous Al₅₀Si₃₉Mg₁₁ oxide", "family": "amorphous high-κ oxides", "design": {"base": "Al", "second": "Si", "second_percent": 39, "third": "Mg", "third_percent": 11, "fourth": null, "fourth_percent": 0, "nitrogen": 0}, "nominal_atomic_percent": {"Al": 18.94, "Mg": 4.17, "O": 62.12, "Si": 14.77}, "method": "One cell of this glass, which learned potentials quenched from the melt and DFT then relaxed. One cell's values scatter about the glass's. Springs kept the hot anions from pairing. So fast a quench leaves more disorder than a real glass has, and the composition may really crystallise or unmix. VASP then calculated the cells in r²SCAN+rVV10 at one k-point, without spin. A learned potential proposes how the ions follow a strain or a field, and directions in which it slides are pinned. That can leave one cell's modulus a fifth too high. The moduli are Voigt's averages, an upper bound. Neighbours are counted within 1.32 times the cation's usual distance to its three nearest anions, and their means are over the cations. The mean bond length averages each kind of bond's median. The formation energy is from the elements' crystals and molecules, with no correction. The electrons' responses are plain r²SCAN's. The spectrum is of independent electrons on a finer mesh, with the empty bands raised by HSE06's shift. Tauc's line is fitted where α is 30,000 to 200,000 per cm, and no gap is given where it ends well below the cells' lowest transitions. The index is at 633 nm, from ε∞ in a finite field, with that spectrum's dispersion.", "check_against_measurements": {"summary": "Against measurements on dense films and bulk glasses of oxides and oxynitrides, this method's mean error, and its root-mean-square error in a change, were: density 1% low and 5% (45 cases); Young's modulus 18% low and 21% (29 cases); index 1% high and 3% (34 cases); dielectric constant κ 3% low and 37% (76 cases); Tauc gap 13% low and 23% (31 cases, and 1 with no value). Over amorphous materials of all sorts, they were 1% high and 2% for 50 bond lengths, and 1% high and 13% for 53 coordination numbers. No formation energy or thermal conductivity was compared.", "properties": {"density": {"bar": "met", "least_change_taken_as_resolved": "12%"}, "Young's modulus": {"bar": "missed, with an error in a change of 21% (23% among films), against a bar of 11% and 64% for predicting no change", "least_change_taken_as_resolved": "26%"}, "refractive index": {"bar": "missed, with an error in a change of 4.1% among films, against a bar of 3.5% and 19% for predicting no change", "least_change_taken_as_resolved": "7%"}, "dielectric constant κ": {"bar": "missed, with an error in a change of 37% (45% among films), against a bar of 15% and 90% for predicting no change", "least_change_taken_as_resolved": "57%"}, "Tauc gap": {"bar": "missed, with an error in a change of 23%, against a bar of 9% and 39% for predicting no change", "least_change_taken_as_resolved": "26%"}, "mean bond length": {"bar": "missed, with an error in a change of 2.7% among films, against a bar of 2% and 22% for predicting no change", "least_change_taken_as_resolved": "4%"}, "mean coordination number": {"bar": "missed, with an error in a change of 13% (15% among films), against a bar of 10% and 69% for predicting no change", "least_change_taken_as_resolved": "17%"}}}, "atoms_in_the_cell": {"Al": 20, "Mg": 4, "O": 64, "Si": 15}, "density_g_per_cm3": 2.731, "youngs_modulus_gpa": 101.895, "mean_coordination": 4.205, "mean_bond_length_angstrom": 1.757, "formation_energy_ev_per_atom": -3.07, "bulk_modulus_gpa": 80.539, "shear_modulus_gpa": 39.521, "failures": [], "structure_from_the_learned_potential": {"cubic_cell_side_angstrom": 10.825, "positions_angstrom": {"Al": [[9.809, 3.68, 3.24], [7.389, 3.309, 5.098], [5.038, 1.196, 0.475], [2.406, 8.523, 2.022], [10.582, 7.071, 0.657], [2.513, 5.912, 1.894], [5.433, 7.662, 2.152], [3.423, 1.829, 8.662], [4.201, 3.741, 0.505], [1.422, 8.519, 6.22], [7.486, 8.124, 9.393], [8.675, 0.757, 3.789], [0.196, 1.199, 9.249], [4.533, 2.24, 3.635], [7.822, 2.195, 9.673], [1.228, 4.413, 10.302], [10.516, 10.441, 2.072], [1.078, 0.822, 6.856], [4.555, 2.856, 6.359], [7.462, 9.743, 5.418]], "Mg": [[10.767, 6.34, 8.548], [8.612, 6.227, 5.066], [5.923, 0.101, 8.339], [7.453, 10.648, 0.824]], "O": [[8.516, 2.552, 3.859], [4.45, 0.533, 3.929], [7.533, 3.854, 9.446], [2.457, 5.334, 3.502], [1.32, 7.169, 1.539], [5.787, 2.62, 4.902], [1.905, 1.36, 3.692], [10.727, 10.344, 9.431], [8.96, 5.233, 3.399], [1.4, 9.615, 3.026], [7.059, 5.078, 5.2], [4.594, 2.617, 1.876], [1.665, 10.364, 5.688], [0.455, 0.931, 1.232], [3.368, 3.043, 4.779], [5.741, 0.121, 1.745], [3.198, 3.334, 7.713], [8.283, 9.407, 10.391], [4.691, 1.421, 7.483], [3.935, 8.365, 7.192], [0.03, 5.545, 10.639], [8.829, 0.199, 2.103], [10.542, 9.124, 0.932], [5.224, 4.41, 6.809], [2.286, 5.231, 6.124], [3.533, 5.998, 8.356], [10.217, 7.748, 9.79], [6.061, 9.714, 6.418], [0.825, 2.685, 10.289], [10.274, 1.251, 7.558], [4.49, 6.14, 4.95], [2.167, 7.57, 4.971], [6.168, 6.982, 6.728], [7.326, 6.476, 9.822], [6.75, 6.637, 2.638], [9.144, 7.062, 1.607], [10.068, 3.349, 1.582], [8.546, 0.325, 5.761], [8.37, 2.868, 6.467], [5.599, 8.483, 0.565], [1.268, 2.279, 6.046], [8.362, 8.233, 5.331], [10.598, 8.99, 6.428], [8.415, 8.572, 7.935], [3.239, 9.669, 1.055], [1.858, 0.982, 8.431], [9.463, 1.748, 10.272], [2.637, 4.641, 0.627], [3.956, 2.318, 10.28], [1.597, 7.708, 7.819], [5.98, 8.799, 8.727], [7.07, 10.635, 3.946], [3.715, 7.193, 2.082], [6.682, 1.391, 10.662], [7.718, 1.085, 8.231], [0.537, 3.604, 3.988], [9.703, 6.516, 6.768], [5.296, 8.864, 3.415], [4.665, 10.677, 10.024], [3.412, 8.221, 9.787], [1.283, 4.811, 8.558], [5.404, 4.821, 10.792], [7.769, 4.822, 1.033], [10.449, 0.163, 3.915]], "Si": [[5.56, 8.398, 7.212], [5.542, 10.42, 3.263], [2.851, 6.102, 4.85], [5.689, 5.639, 5.926], [1.722, 2.732, 4.6], [6.981, 5.018, 10.423], [8.119, 5.963, 2.115], [9.313, 8.094, 6.719], [2.624, 4.835, 7.644], [10.539, 2.202, 0.645], [8.724, 1.405, 6.987], [3.113, 7.566, 8.369], [4.296, 9.231, 10.735], [1.25, 10.789, 4.122], [9.927, 9.267, 10.239]]}}, "structure_relaxed_by_dft": {"cubic_cell_side_angstrom": 10.817, "positions_angstrom": {"Al": [[9.806, 3.684, 3.246], [7.392, 3.307, 5.095], [5.032, 1.199, 0.478], [2.388, 8.521, 2.017], [10.567, 7.075, 0.658], [2.507, 5.91, 1.888], [5.419, 7.658, 2.155], [3.429, 1.819, 8.661], [4.196, 3.736, 0.511], [1.426, 8.514, 6.204], [7.481, 8.122, 9.378], [8.676, 0.761, 3.787], [0.208, 1.19, 9.245], [4.539, 2.243, 3.638], [7.819, 2.188, 9.667], [1.226, 4.408, 10.295], [10.513, 10.426, 2.076], [1.086, 0.809, 6.856], [4.555, 2.85, 6.361], [7.456, 9.747, 5.412]], "Mg": [[10.742, 6.317, 8.549], [8.615, 6.229, 5.068], [5.923, 0.098, 8.326], [7.443, 10.638, 0.829]], "O": [[8.515, 2.557, 3.856], [4.442, 0.535, 3.939], [7.531, 3.849, 9.429], [2.469, 5.312, 3.489], [1.308, 7.163, 1.547], [5.792, 2.616, 4.904], [1.907, 1.376, 3.676], [10.723, 10.331, 9.424], [8.949, 5.23, 3.394], [1.39, 9.617, 3.018], [7.06, 5.074, 5.195], [4.596, 2.618, 1.882], [1.683, 10.357, 5.679], [0.457, 0.923, 1.228], [3.375, 3.04, 4.788], [5.727, 0.121, 1.745], [3.195, 3.321, 7.711], [8.27, 9.404, 10.38], [4.698, 1.418, 7.482], [3.927, 8.361, 7.181], [0.03, 5.544, 10.638], [8.826, 0.196, 2.102], [10.529, 9.107, 0.934], [5.224, 4.402, 6.816], [2.283, 5.216, 6.113], [3.528, 5.99, 8.347], [10.189, 7.736, 9.778], [6.057, 9.711, 6.41], [0.822, 2.682, 10.273], [10.275, 1.247, 7.556], [4.49, 6.131, 4.949], [2.157, 7.556, 4.954], [6.164, 6.975, 6.731], [7.314, 6.475, 9.81], [6.724, 6.614, 2.624], [9.128, 7.054, 1.607], [10.089, 3.353, 1.592], [8.543, 0.329, 5.756], [8.38, 2.874, 6.463], [5.582, 8.479, 0.569], [1.275, 2.264, 6.045], [8.361, 8.238, 5.319], [10.597, 9.002, 6.411], [8.401, 8.584, 7.918], [3.213, 9.666, 1.045], [1.868, 0.969, 8.429], [9.458, 1.749, 10.267], [2.634, 4.641, 0.622], [3.951, 2.321, 10.277], [1.585, 7.699, 7.804], [5.97, 8.796, 8.722], [7.065, 10.643, 3.943], [3.699, 7.2, 2.087], [6.68, 1.395, 10.665], [7.718, 1.084, 8.225], [0.53, 3.617, 4.013], [9.699, 6.522, 6.766], [5.308, 8.857, 3.423], [4.661, 10.676, 10.015], [3.405, 8.214, 9.775], [1.276, 4.804, 8.553], [5.401, 4.815, 10.787], [7.769, 4.809, 1.024], [10.446, 0.179, 3.919]], "Si": [[5.554, 8.393, 7.204], [5.537, 10.417, 3.268], [2.852, 6.088, 4.841], [5.691, 5.628, 5.927], [1.727, 2.74, 4.604], [6.976, 5.013, 10.407], [8.104, 5.952, 2.112], [9.311, 8.105, 6.71], [2.618, 4.822, 7.637], [10.534, 2.198, 0.648], [8.728, 1.406, 6.983], [3.103, 7.558, 8.357], [4.283, 9.23, 10.725], [1.257, 10.794, 4.117], [9.916, 9.26, 10.231]]}}, "run_times": ["melt and quench on the learned potential PET-MAD-S 1.6, 6 runs (97 to 103 atoms): 4,091 to 4,625 s each on 4 vCPUs (AMD EPYC, Intel Xeon).", "r²SCAN+rVV10 relaxation in VASP, 6 runs (97 to 103 atoms): 149 to 355 s each on 16 vCPUs (AMD EPYC, Intel Xeon).", "r²SCAN response to a field in VASP, 4 runs (97 to 103 atoms): 546 to 875 s each on 16 vCPUs (AMD EPYC, Intel Xeon).", "r²SCAN+rVV10 force constants in VASP, 4 runs (97 to 103 atoms): 425 to 705 s each on 16 vCPUs (AMD EPYC).", "r²SCAN+rVV10 elastic constants in VASP, 6 runs (97 to 103 atoms): 556 to 1,052 s each on 16 vCPUs (AMD EPYC, Intel Xeon).", "HSE06 levels in VASP, 4 runs (97 to 103 atoms): 86 to 135 s each on 16 vCPUs (AMD EPYC, Intel Xeon).", "r²SCAN optical spectrum in VASP, 4 runs (97 to 103 atoms): 378 to 632 s each on 16 vCPUs (AMD EPYC, Intel Xeon)."]}